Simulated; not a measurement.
{"formula": "Ga2SbAs", "space_group": "I-42d", "property": "point defect", "of": {"defect": "Sb vacancy"}, "method": {"name": "HSE06 supercell at one k-point, with the atoms held where r²SCAN+rVV10 left them after a search in PBEsol, and corrected for its size", "program": "VASP 6.6.1, with our DFT code for the band gap and the permittivities, and pydefect 0.10.1 for the correction", "known_error": "Seven anion vacancies' levels were 0.5 eV from measured ones on average."}, "notes": ["Charges from +3 to −3 were calculated, in a supercell of 48 atoms whose images lie 11.0 Å apart. There, at one mean-value k-point, away from Γ, VASP relaxed 21 defect structures with PBEsol, and then, with r²SCAN+rVV10, the best at each charge that the defect held. A relaxation stops, often at its first step in the second functional, once it is predicted to gain under 4 meV more in the first or 8 meV in the second, and that gain is counted. One that runs out of steps may have up to 50 meV left. The size correction (after Kumagai and Oba) uses a static permittivity of 15.0 to 15.2 by axis.", "The remaining notes are on the crystal's structure and ground state.", "Without spin–orbit coupling, a narrow gap in r²SCAN+rVV10 of a compound of Sb, Te, Hg or Tl can be too wide as well as too narrow.", "With spin–orbit coupling a gap in r²SCAN+rVV10 is usually too narrow, so it needn't be nearer the real one than the gap without."], "caution": "Some of these results are doubtful; see the notes after them.", "structure": {"cell": {"a": 5.88, "c": 11.717}, "sites": [["Ga", "8d", 0.2749, 0.25, 0.125], ["Sb", "4a", 0, 0, 0], ["As", "4b", 0, 0, 0.5]], "relaxed_in": "r²SCAN+rVV10", "starting_structure": "a calculated one from the Alexandria database"}, "values": {"host_band_gap_eV": 1.07}, "ground_state": {"method": "r²SCAN+rVV10", "program": "our DFT code", "energy_above_hull_meV_per_atom": 17, "magnetic_order": "none"}, "notes_on_the_results": {"notes": ["VASP then ran HSE06 on seven of the defect's structures and on the perfect cell, with the atoms held. Those are the states that were stable in r²SCAN or might become so, and the hybrid hasn't tested any other charge. The valence-band top is the perfect cell's highest level, moved by r²SCAN's step from its k-point to the true top, and the gap of 1.1 eV is HSE06's by our DFT code. These values leave out spin–orbit coupling, which narrows the ground state's gap by 0.15 eV.", "A carrier is widely spread in the hybrid. In so small a cell its exchange with itself and the size correction then make its level too deep, so that isn't settled. In our tests such acceptors came out 0.15 to 0.35 eV deeper than measured.", "As the Fermi level rises through the gap, the defect's charge seems to go from +1 to −2, then −3. (+1/−2) isn't settled, and came out 0.63 eV above the valence-band top and 0.44 eV below the conduction-band bottom. It takes more than one electron at once (negative U), and there the charge 0 lies 0.10 eV higher and −1 lies 0.01 eV higher. (−2/−3) isn't settled, and came out 0.68 eV above the valence-band top and 0.39 eV below the conduction-band bottom.", "Counting from the valence-band top, the study from r²SCAN+rVV10's energies, in the same gap, has (+1/−1) at 0.42 eV; (−1/−2) at 0.46 eV; (−2/−3) at 0.48 eV.", "At a charge of +1, its 4 nearest Ga (at first 2.63 Å away) move by up to 0.4 Å outwards and 0.7 Å inwards. At a charge of −2, with one unpaired electron and 36% of the atoms' spin on one As, one Sb and one Ga, one Ga atom nearby moves 2.9 Å, into the empty site, and then has 3 Ga at 2.42 to 2.48 Å. At a charge of −3, one Ga atom nearby moves 2.9 Å, into the empty site, and then has 3 Ga at 2.41 to 2.44 Å.", "At a charge of −2 a carrier has a wide orbital, which in so small a cell gains up to 0.11 eV too much by exchange with itself, so it may be bound that much less.", "At a charge of −2 and −3 it has in effect become Ga on Sb's site beside a vacancy of Ga. No barrier to that change was calculated, so a plain vacancy may persist, with other levels. Only the nearest neighbours are listed, so longer bonds may be left out."]}, "run_times": {"this_property": ["Our DFT code, r²SCAN single point, 2 runs (8 atoms): 12 s (200 k-points) and 13 s (75 k-points) on 4 vCPUs.", "Our DFT code, r²SCAN single point with band energies, 3 runs (8 atoms): from 8 s (5×5×5 k-mesh, bands at 4 k-points) to 15 s (147 k-points, bands at 3 k-points) on 4 vCPUs (Intel Xeon), summing to 37 s.", "Our DFT code, HSE06 single point with band energies (8 atoms, 75 k-points, bands at 2 k-points): 61 s on 16 vCPUs (AMD EPYC).", "Our DFT code, r²SCAN DFPT Γ-point phonons, permittivity and Born charges with their ground state (8 atoms, 200 k-points, further k-points of its own for the field's response): 78 s on 16 vCPUs (AMD EPYC).", "pydefect, finite-size charge corrections, 30 runs: 1 to 4 s each on 4 vCPUs (AMD EPYC), summing to 77 s.", "Its runs, timed or not, include those on the perfect crystal, and the semilocal search for the defect's structures."]}}